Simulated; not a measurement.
{"formula": "SrAu3Al2", "space_group": "Pnma", "property": "electric field gradients and quadrupole couplings", "method": {"name": "r²SCAN", "program": "dft", "known_error": "These runs use's own PAW data, which differ from the ground state's."}, "notes": ["The gradients are for atoms at rest. Vzz is the tensor's principal value of largest size. A coupling is the size of eQVzz/h, for the isotope's tabulated quadrupole moment Q (Stone, IAEA, INDC(NDS)-0833, 2021). A site's number counts its element's sites in the structure's order.", "Spin–orbit coupling is left out, which can move the gradients at and beside Au. In our tests it moved some heavy elements' by next to nothing, and Bi's in Bi₂Se₃ by over half."], "caution": "Some of these results are doubtful; see the notes after them.", "values": {"sites": {"Sr": {"Vzz_1e21_V_per_m2": 3.84, "asymmetry": 0.52, "isotope": "87Sr", "quadrupole_coupling_size_MHz": 28.3, "highest_NQR_line_MHz": 4.61}, "Au1": {"Vzz_1e21_V_per_m2": -18.3, "asymmetry": 0.2, "Vzz_axis": "at 33° to its shortest bond (to Al)", "isotope": "197Au", "quadrupole_coupling_size_MHz": 242, "highest_NQR_line_MHz": 122}, "Au2": {"Vzz_1e21_V_per_m2": -23.7, "asymmetry": 0.9, "Vzz_axis": "at 35° to its shortest bond (to Al)", "isotope": "197Au", "quadrupole_coupling_size_MHz": 314, "highest_NQR_line_MHz": 176}, "Au3": {"Vzz_1e21_V_per_m2": 25.7, "asymmetry": 0.88, "Vzz_axis": "at 88° to its shortest bond (to Al)", "isotope": "197Au", "quadrupole_coupling_size_MHz": 340, "highest_NQR_line_MHz": 191}, "Al": {"Vzz_1e21_V_per_m2": -1.13, "asymmetry": 0.82, "isotope": "27Al", "quadrupole_coupling_size_MHz": 4.0, "highest_NQR_line_MHz": 1.09}}}, "structure": {"cell": {"a": 13.21, "b": 5.512, "c": 6.904}, "sites": [["Sr", "4c", 0.0896, 0.25, 0.1538], ["Au", "4c", 0.2838, 0.25, 0.846], ["Au", "4c", 0.3069, 0.25, 0.4417], ["Au", "4c", 0.493, 0.25, 0.9068], ["Al", "8d", 0.1515, 0.4999, 0.6412]], "relaxed_in": "r²SCAN", "starting_structure": "a calculated one from the Materials Project"}, "ground_state": {"method": "r²SCAN", "program": "dft", "energy_above_hull_meV_per_atom": 0, "magnetic_order": "none"}, "notes_on_the_results": {"notes": ["By Löwdin's projections in the DFT code, Au1's d orbitals hold 9.62 electrons, and dxy + dx²−y² − (dxz + dyz)/2 − dz² is +0.08, with z along the axis of Vzz; Au2's d orbitals hold 9.63 electrons, and dxy + dx²−y² − (dxz + dyz)/2 − dz² is +0.08, with z along the axis of Vzz; Au3's d orbitals hold 9.63 electrons, and dxy + dx²−y² − (dxz + dyz)/2 − dz² is −0.08, with z along the axis of Vzz. These counts move charge from anions to cations, so they compare only between sites with like neighbours, and to about 0.03 electron. A positive imbalance makes Vzz more positive, but uneven p orbitals, which aren't counted, often outweigh it.", "The gradient at Au1, Au2 and Au3 is less sure than the known error says. Those of linear gold(I) were 11 to 38% too small, and those of square-planar gold(III) up to 1.9 mm/s off, most of all where the measured one is near zero.", "At Sr and Al, a coarser mesh of k-points may change the gradient by up to a quarter, or by 0.04 × 10²¹ V/m² where it is small.", "Where the asymmetry is near 1, Vzz's sign and axis say little."]}, "run_times": {"this_property": ["r²SCAN single point with electric field gradients (24 atoms, 378 k-points): 2.2 min on 4 vCPUs (Intel Xeon).", "r²SCAN single point with electric field gradients on a coarser k-mesh as a check (24 atoms, 180 k-points): 3.0 min on 4 vCPUs (Intel Xeon).", "r²SCAN single point (24 atoms, 180 k-points): 34 s on 16 vCPUs (AMD EPYC).", "Together these used 30 vCPU-minutes."]}}